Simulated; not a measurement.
{"formula": "NiPtCu", "space_group": "I4mm", "property": "magnetic ground state among collinear orders", "method": {"name": "r²SCAN", "program": "dft", "known_error": "On metals of V to Ni other than oxides and halides in our tests, it told rightly whether a magnet has a net moment or is an antiferromagnet in 82 of 96, made strong magnets' net moments 14% too large on average, and gave moments to 13 of 22 that have no magnetic order. Its competing phases and elements may have used any of our builds. Put on one zero, their energies agreed within 0.13 meV per atom in nine of ten, but about one magnetic run in fifty ended in another state."}, "notes": ["The moments are spins alone, and a site's is that within a sphere whose radius is about 0.4 of its atom's shortest bond.", "The values with spin–orbit coupling rest on a further run, with no atom moved and the spins started along c. All the others leave it out.", "Moments that are too large can reverse the polarisation's sign, as they do in iron.", "In our tests r²SCAN made most magnetic metals' net moments too large, a few by over half. A weak moment can be several times too large, and even a large one may not be real."], "caution": "Some of these results are doubtful; see the notes after them.", "values": {"magnetic_order": "ferromagnetic", "kind_of_order_is_decided_in_this_method": false, "net_moment_μB_per_formula_unit": 0.95, "magnetisation_T": 0.29, "site_moments_μB": {"Ni": 0.78, "Pt": 0.2, "Cu": 0.05}, "spin_polarisation_at_fermi_level_percent": -60, "with_spin_orbit": {"sizes_of_spin_moments_μB": {"Ni": 0.75, "Pt": 0.19}, "net_spin_moment_μB_per_formula_unit": 0.91}, "without_it_on_the_same_k_points": {"sizes_of_spin_moments_μB": {"Ni": 0.78, "Pt": 0.2}, "net_spin_moment_μB_per_formula_unit": 0.95}, "list_of_orders": [{"order": "parallel spins", "energy_meV_per_magnetic_atom": 0}, {"order": "spins opposed in none of the Ni–Ni pairs at 2.71 Å and all at 5.49 Å", "energy_meV_per_magnetic_atom": 7.8}, {"order": "spins opposed in 1/4 of the Ni–Ni pairs at 2.71 Å and 1/4 at 5.49 Å", "energy_meV_per_magnetic_atom": 11.9}, {"order": "spins opposed in half of the Ni–Ni pairs at 2.71 Å and half at 5.49 Å", "energy_meV_per_magnetic_atom": 34}, {"order": "spins opposed in all of the Ni–Ni pairs at 2.71 Å and half at 5.49 Å (0.6 μB on Ni)", "energy_meV_per_magnetic_atom": 66}]}, "structure": {"cell": {"a": 2.7, "c": 10.342}, "sites": [["Ni", "2a", 0, 0, 0], ["Pt", "2a", 0, 0, 0.3311], ["Cu", "2a", 0, 0, 0.6541]], "relaxed_in": "r²SCAN", "starting_structure": "a calculated one from the Alexandria database"}, "ground_state": {"method": "r²SCAN", "program": "dft", "energy_above_hull_meV_per_atom": 87}, "notes_on_the_results": {"notes": ["By their coarse meshes of k-points, the list's energies can be several meV off.", "The polarisation is averaged over about 0.1 eV, and is negative since it favours the minority spin.", "The magnetic order is undecided, since the lowest states are too close to rank with confidence. One of them has opposed spins and no net moment, and the values are for another.", "This is the lowest state found from eight collinear starts. The list's distances and energies, per Ni, are from rougher runs with fewer k-points, on the structure relaxed from parallel spins. With the two compared states relaxed and with the full k-points, the best other state lies 0.5 meV per Ni higher. The list leaves out further states, from +41 up."]}}